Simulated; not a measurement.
{"formula": "K2V(CO3)(PO4)", "space_group": "P2_1/m", "property": "Bader charges", "method": {"name": "r²SCAN+U (U = 1 eV on V), with Bader's analysis of the density", "program": "our DFT code", "known_error": "In our tests on over 100 crystals, our DFT code's and VASP's mean charges of an element differed by 0.01 e in the median, and by about 0.3 e at most, in perchlorates, where our DFT code's match a calculation with all the electrons."}, "notes": ["Sites are numbered by element in the order of the structure's list, and are given only where an element's atoms differ by 0.05 e or more.", "A Bader charge is not an oxidation state: in a salt it's usually smaller, and in an alloy it also counts how the atoms share the space.", "Our own script averages the atoms' charges, and gives any maximum of the density on a bond between two like atoms of a non-metal or metalloid to those atoms.", "The remaining notes are on the crystal's structure and ground state.", "In our tests on oxides, the gap in r²SCAN with a U missed measured ones by 0.5 eV on average, and was about as often too wide as too narrow.", "r²SCAN+U can choose the wrong magnetic order, or give one to a crystal that really has none."], "values": {"mean_charges_e": {"K": 0.88, "V": 2.01, "C": 2.37, "P": 3.88, "O": -1.43}, "charges_of_unlike_sites_e": {"O1": -1.27, "O2": -1.33, "O3": -1.27, "O4": -1.52, "O5": -1.53, "O6": -1.55}, "mean_basin_volumes_Å3": {"K": 19.0, "V": 8.5, "C": 3.4, "P": 2.9, "O": 16.2}}, "structure": {"cell": {"a": 5.537, "b": 6.761, "c": 9.622, "beta": 91.18}, "sites": [["K", "4f", 0.2526, 0.0246, 0.2626], ["V", "2e", 0.2193, 0.25, 0.8638], ["C", "2e", 0.2609, 0.25, 0.6078], ["P", "2e", 0.7296, 0.25, 0.0655], ["O", "2e", 0.0537, 0.25, 0.6694], ["O", "2e", 0.2882, 0.25, 0.4807], ["O", "2e", 0.4407, 0.25, 0.6992], ["O", "2e", 0.4601, 0.25, 0.0147], ["O", "2e", 0.8892, 0.25, 0.9351], ["O", "4f", 0.2209, 0.5636, 0.8481]], "relaxed_in": "r²SCAN+U (U = 1 eV on V)", "starting_structure": "a calculated one from the Materials Project"}, "ground_state": {"method": "r²SCAN+U", "program": "our DFT code", "energy_above_hull_meV_per_atom": 28, "magnetic_order": "antiferromagnetic"}, "notes_on_the_results": {"notes": ["The basins leave out 8% of the cell, where the density is under 0.001 electrons per bohr³."]}, "run_times": {"this_property": ["Our DFT code, r²SCAN+U single point with Bader charges (48 atoms, 60 k-points, spin-polarised): 3.7 min on 16 vCPUs (Intel Xeon)."]}}